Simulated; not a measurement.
{"formula": "Hf2Co3Ni4", "space_group": "Fmmm", "property": "Bader charges", "method": {"name": "r²SCAN, with Bader's analysis of the density", "program": "our DFT code", "known_error": "In our tests on over 100 crystals, our DFT code's and VASP's mean charges of an element differed by 0.01 e in the median, and by about 0.3 e at most, in perchlorates, where our DFT code's match a calculation with all the electrons."}, "notes": ["Sites are numbered by element in the order of the structure's list, and are given only where an element's atoms differ by 0.05 e or more.", "A Bader charge is not an oxidation state: in a salt it's usually smaller, and in an alloy it also counts how the atoms share the space.", "Our own script averages the atoms' charges, and gives any maximum of the density on a bond between two like atoms of a non-metal or metalloid to those atoms.", "Electrons between the atoms, as in an electride, count as an atom's unless the density has a maximum there.", "The values leave out spin–orbit coupling.", "The remaining notes are on the crystal's structure and ground state.", "r²SCAN puts the magnetic metals Cr, Fe and Co too low in energy beside many of their compounds, so one that has been made can seem unstable, most of all where that element is among its competing phases.", "r²SCAN can give a metal moments that are too large, or that the real one lacks, and can choose the wrong order."], "caution": "The crystal's structure or ground state is in some doubt; see the notes after the results.", "structure": {"cell": {"a": 4.565, "b": 8.2, "c": 12.111}, "sites": [["Hf", "8i", 0, 0, 0.3642], ["Co", "4a", 0, 0, 0], ["Co", "8e", 0.25, 0.25, 0], ["Ni", "16m", 0, 0.1638, 0.1731]], "relaxed_in": "r²SCAN", "starting_structure": "a calculated one from the Alexandria database"}, "values": {"mean_charges_e": {"Hf": 1.65, "Co": -0.36, "Ni": -0.56}, "charges_of_unlike_sites_e": {"Co1": -0.41, "Co2": -0.33}, "mean_basin_volumes_Å3": {"Hf": 12.7, "Co": 12.0, "Ni": 13.0}}, "ground_state": {"method": "r²SCAN", "program": "our DFT code", "energy_above_hull_meV_per_atom": 27, "magnetic_order": "antiferromagnetic", "kind_of_order_is_decided_in_this_method": false}, "notes_on_the_results": {"notes": ["The remaining notes are on the crystal's structure and ground state.", "The magnetic order is undecided, since the lowest states are too close to rank with confidence."]}, "run_times": {"this_property": ["Our DFT code, r²SCAN single point with Bader charges (18 atoms, 384 k-points, spin-polarised): 76 s on 16 vCPUs (Intel Xeon)."]}}